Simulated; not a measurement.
{"material": "amorphous SiO₂/largely crystalline HfO₂ with an oxide layer of 75% La and 25% B", "family": "dipole layers between amorphous silica and largely crystalline hafnia", "design": {"dopant": "B", "codopant": "La", "share": 75}, "added_cations_1e14_per_cm2": {"B": 1.81, "La": 5.44}, "method": "Learned potentials made this structure. NEP89 quenched the two films, and PET-MAD relaxed them, and then, with every mass set to 25 u, melted the middle of the stack at 5000 K, held it at 3200 K for 4.5 ps, cooled it to 1400 K in 9 ps and then to 100 K, and relaxed it. r²SCAN at 500 eV (PAW, Γ point, dipole correction) then relaxed it for up to 12 steps, towards 0.12 eV/Å. Atoms tagged 0 stayed where the potentials put them, and those tagged 2 moved as one body. The undoped stacks' and crystalline oxides' values were calculated beforehand in the DFT code, with the same PAW files. A threshold shift is the vacuum step of a blank, which is the same stack with a layer of HfO₂, less this stack's.", "check_against_measurements": "This method missed its check: for six elements, differences between mean shifts were 0.32 V off, where 0.25 was allowed and predicting no change gives 0.44. That supports a large change's direction, and not its size. The other quantities are unchecked.", "limits": "There is no silicon channel, gate metal or fixed charge, and the layer was put at the interface by hand. The potentials have no explicit long-range electrostatics. PET-MAD's energies favour large dipoles more than r²SCAN's do, so it probably exaggerates differences between layers. The slab's free faces can set its gap. The melt's height is fixed by an assumed volume for each oxide, which the added thickness mostly repeats.", "note": "This is one small glass. Its step scatters from glass to glass by 0.6 to 1.2 V, depending on the layer, so only the mean of many is a prediction. A state's shares are as the DFT code divides it among the atoms, and another division would give other shares.", "zero_of_the_shifts": "The blank only adds HfO₂ to HfO₂, which should shift nothing, yet its vacuum step lies 0.26 ± 0.05 V from that of the stack with no layer, for an unknown cause. So the zero of these shifts is unsure by about that much, and those from the blank were mostly more negative than the measured ones.", "threshold_shift_of_all_cells_V": {"mean": -0.609, "standard_error": 0.068, "cells": 127, "mean_from_the_stack_with_no_layer": -0.345}, "r2SCAN": {"vacuum_step_hafnia_less_silica_eV": -0.91, "slab_gap_eV": 4.527, "highest_filled_state_shares": {"O": 0.96, "Si": 0.0, "Hf": 0.04, "B": 0.0, "La": 0.0}, "lowest_empty_state_shares": {"O": 0.39, "Si": 0.0, "Hf": 0.57, "B": 0.0, "La": 0.03}, "threshold_shift_V": -0.366, "largest_force_left_eV_per_angstrom": 0.088, "dopants": {"B": {"effective_coordination_number": 2.98, "oxygen_bond_angstrom": 1.381, "share_of_its_oxygens_on_Si": 0.17, "share_of_its_oxygens_on_Hf": 0.5}, "La": {"effective_coordination_number": 5.53, "oxygen_bond_angstrom": 2.435, "share_of_its_oxygens_on_Si": 0.46, "share_of_its_oxygens_on_Hf": 0.5}}, "Si_O_Si_bridges": 40, "oxygens_on_one_Si": 15, "O_O_bonds": 0}, "structure_from_the_learned_potentials": {"cell_angstrom": [10.5, 10.5, 29.0], "elements": "O O O O O O Si O Si Si Si O O O O O Si Si Si O O O O O O Si Si Si O O O Si O O O O Si O O O O Si O O O O Si Si O O Si Si O O Si O O O O O Si Si Si Si O O O Si O O O Si O O Hf O O Hf Hf Hf O O O Hf O O O O Hf O O O Hf O O Hf O O O O Hf O Hf O O Hf O O O O O O Hf Hf Hf O Hf Hf O O O Hf Hf O Hf O O O Hf O Hf O O O O O O O O Hf Hf O O Hf B O La O O La O O La O O O La La O B O O O La", "tags": "01000110010010111010110110011101111010000110111101110000110000011010101022221112112112212212212122211122122221112211111112221112121121212122221111111111111111111111", "positions_angstrom": [[2.609, 7.785, 8.189], [6.537, 5.176, 11.586], [5.663, 5.964, 8.406], [4.306, 8.141, 6.241], [8.296, 1.01, 6.077], [7.732, 7.399, 12.286], [9.064, 2.413, 11.005], [8.242, 5.737, 7.401], [5.286, 4.387, 8.34], [9.756, 4.714, 12.632], [10.488, 8.053, 6.355], [6.395, 3.799, 7.33], [3.177, 5.286, 11.781], [2.153, 3.563, 5.621], [5.508, 3.658, 9.733], [0.942, 9.56, 9.683], [1.682, 5.558, 11.162], [8.825, 5.439, 5.914], [1.262, 8.032, 9.092], [3.838, 4.085, 7.678], [4.649, 1.073, 10.2], [0.724, 6.467, 16.341], [0.274, 1.742, 5.911], [7.457, 2.638, 11.294], [3.417, 6.112, 16.483], [6.728, 1.001, 6.408], [0.624, 3.317, 6.155], [4.322, 1.268, 11.801], [7.708, 6.859, 9.704], [9.588, 0.859, 10.761], [6.477, 1.127, 8.036], [5.738, 0.223, 9.246], [0.742, 5.362, 12.49], [6.77, 10.06, 10.272], [4.842, 3.137, 12.094], [6.797, 8.0, 7.425], [0.612, 3.28, 9.237], [1.538, 8.068, 5.837], [9.853, 0.628, 8.105], [2.889, 5.972, 6.166], [6.051, 10.086, 5.984], [2.17, 7.206, 16.369], [1.19, 1.771, 9.502], [4.785, 4.361, 5.261], [2.796, 3.49, 13.888], [1.418, 4.358, 10.11], [3.815, 4.325, 12.963], [0.165, 0.491, 9.502], [9.567, 6.902, 5.617], [9.54, 3.223, 9.697], [8.395, 8.532, 16.811], [7.754, 6.262, 11.186], [9.976, 4.324, 5.585], [4.895, 9.647, 8.305], [7.15, 6.618, 8.218], [6.222, 2.207, 5.424], [2.804, 1.227, 12.261], [1.4, 6.98, 10.366], [7.487, 4.775, 5.152], [0.604, 3.731, 7.709], [3.409, 4.463, 6.144], [5.507, 8.925, 6.987], [6.265, 3.812, 5.71], [6.163, 3.651, 11.179], [5.412, 0.593, 12.732], [0.049, 7.833, 8.007], [9.889, 3.032, 12.322], [2.859, 7.511, 6.605], [9.047, 5.305, 11.299], [9.984, 9.557, 6.006], [1.919, 4.988, 18.362], [9.77, 0.587, 6.498], [8.898, 3.712, 21.834], [1.905, 8.963, 21.841], [7.148, 10.377, 22.32], [3.648, 1.317, 23.848], [0.167, 7.551, 19.695], [3.717, 0.959, 18.508], [8.958, 8.719, 19.759], [5.4, 2.464, 23.422], [7.225, 7.607, 19.754], [5.311, 10.038, 18.243], [3.653, 9.008, 23.799], [1.957, 3.513, 19.721], [3.698, 4.865, 20.237], [1.901, 6.242, 22.032], [7.151, 6.568, 23.844], [8.961, 7.319, 17.794], [7.149, 5.127, 22.318], [1.9, 3.714, 21.837], [2.379, 2.428, 17.75], [5.403, 3.71, 21.835], [3.649, 10.376, 22.323], [5.277, 7.308, 18.214], [8.899, 8.961, 21.838], [6.963, 6.122, 18.185], [0.151, 6.568, 23.846], [5.398, 0.99, 22.034], [7.15, 1.318, 23.844], [2.137, 7.649, 18.018], [0.16, 6.065, 18.29], [0.122, 4.81, 20.185], [8.899, 2.465, 23.419], [3.651, 3.759, 23.793], [3.618, 10.172, 20.171], [1.902, 7.712, 23.424], [1.9, 0.991, 22.033], [0.149, 1.319, 23.846], [3.652, 6.566, 23.844], [6.748, 0.676, 16.288], [9.108, 4.702, 18.073], [3.661, 2.351, 19.986], [0.15, 10.378, 22.322], [3.65, 5.127, 22.318], [0.518, 1.457, 17.474], [0.31, 2.351, 19.418], [5.49, 3.492, 19.742], [3.63, 6.201, 18.673], [7.139, 4.892, 19.966], [0.08, 10.021, 20.202], [7.281, 2.34, 19.888], [5.401, 7.714, 23.42], [1.9, 2.464, 23.422], [0.149, 9.009, 23.797], [5.408, 8.693, 19.756], [0.306, 2.689, 15.888], [4.373, 1.138, 16.066], [8.9, 0.988, 22.031], [1.84, 8.97, 19.676], [5.398, 8.962, 21.835], [7.13, 0.85, 18.422], [7.179, 10.14, 20.149], [5.401, 6.239, 22.029], [8.51, 9.729, 17.943], [7.147, 9.01, 23.794], [9.105, 8.97, 15.427], [7.15, 3.761, 23.796], [5.47, 2.115, 18.222], [0.147, 3.76, 23.793], [0.15, 5.128, 22.319], [8.9, 7.714, 23.423], [8.901, 6.24, 22.032], [5.196, 4.786, 18.171], [9.029, 3.41, 19.651], [9.841, 10.106, 15.051], [6.033, 2.8, 15.5], [1.145, 1.639, 13.883], [4.807, 5.092, 13.952], [7.144, 5.298, 16.349], [3.977, 3.822, 16.088], [8.899, 4.88, 13.96], [3.589, 7.672, 20.066], [7.289, 9.805, 12.494], [1.913, 10.447, 18.212], [9.614, 0.182, 13.838], [2.67, 8.418, 15.477], [6.73, 6.452, 14.32], [4.863, 9.202, 15.834], [5.975, 8.57, 14.0], [5.729, 1.54, 15.937], [8.875, 1.951, 17.879], [6.952, 7.944, 16.468], [0.299, 0.099, 15.903], [8.45, 3.461, 15.944]]}, "structure_after_r2SCAN": {"cell_angstrom": [10.5, 10.5, 29.0], "elements": "O O O O O O Si O Si Si Si O O O O O Si Si Si O O O O O O Si Si Si O O O Si O O O O Si O O O O Si O O O O Si Si O O Si Si O O Si O O O O O Si Si Si Si O O O Si O O O Si O O Hf O O Hf Hf Hf O O O Hf O O O O Hf O O O Hf O O Hf O O O O Hf O Hf O O Hf O O O O O O Hf Hf Hf O Hf Hf O O O Hf Hf O Hf O O O Hf O Hf O O O O O O O O Hf Hf O O Hf B O La O O La O O La O O O La La O B O O O La", "tags": "01000110010010111010110110011101111010000110111101110000110000011010101022221112112112212212212122211122122221112211111112221112121121212122221111111111111111111111", "positions_angstrom": [[2.609, 7.785, 8.189], [6.676, 5.192, 11.544], [5.663, 5.964, 8.406], [4.306, 8.141, 6.241], [8.296, 1.01, 6.077], [7.968, 7.411, 12.211], [9.097, 2.406, 10.971], [8.242, 5.737, 7.401], [5.286, 4.387, 8.34], [9.855, 4.747, 12.509], [10.488, 8.053, 6.355], [6.395, 3.799, 7.33], [3.246, 5.3, 11.554], [2.153, 3.563, 5.621], [5.569, 3.669, 9.722], [0.953, 9.57, 9.666], [1.712, 5.584, 11.084], [8.825, 5.439, 5.914], [1.264, 8.047, 9.079], [3.838, 4.085, 7.678], [4.783, 1.07, 10.231], [0.83, 6.789, 15.996], [0.274, 1.742, 5.911], [7.506, 2.629, 11.289], [3.533, 6.472, 16.131], [6.728, 1.001, 6.408], [0.624, 3.317, 6.155], [4.5, 1.284, 11.833], [7.744, 6.895, 9.668], [9.6, 0.847, 10.743], [6.477, 1.127, 8.036], [5.788, 0.198, 9.234], [0.834, 5.404, 12.454], [6.867, 10.012, 10.18], [4.919, 3.171, 12.052], [6.797, 8.0, 7.425], [0.598, 3.27, 9.224], [1.538, 8.068, 5.837], [9.853, 0.628, 8.105], [2.889, 5.972, 6.166], [6.051, 10.086, 5.984], [2.268, 7.541, 16.017], [1.2, 1.771, 9.501], [4.785, 4.361, 5.261], [2.809, 3.581, 13.681], [1.374, 4.366, 10.082], [3.853, 4.392, 12.78], [0.174, 0.491, 9.491], [9.567, 6.902, 5.617], [9.516, 3.175, 9.625], [8.406, 8.713, 16.484], [7.9, 6.27, 11.122], [9.976, 4.324, 5.585], [4.895, 9.647, 8.305], [7.15, 6.618, 8.218], [6.222, 2.207, 5.424], [2.984, 1.169, 12.264], [1.394, 7.006, 10.338], [7.487, 4.775, 5.152], [0.604, 3.731, 7.709], [3.409, 4.463, 6.144], [5.507, 8.925, 6.987], [6.265, 3.812, 5.71], [6.248, 3.674, 11.155], [5.614, 0.69, 12.787], [0.049, 7.833, 8.007], [9.975, 3.069, 12.22], [2.859, 7.511, 6.605], [9.194, 5.312, 11.136], [9.984, 9.557, 6.006], [2.024, 5.245, 17.96], [9.77, 0.587, 6.498], [8.991, 4.003, 21.475], [1.998, 9.254, 21.482], [7.242, 10.667, 21.961], [3.742, 1.608, 23.49], [0.266, 7.817, 19.287], [3.819, 1.225, 18.155], [9.061, 8.97, 19.411], [5.493, 2.755, 23.063], [7.33, 7.891, 19.434], [5.409, 10.288, 17.858], [3.747, 9.299, 23.441], [2.06, 3.795, 19.368], [3.758, 5.153, 19.89], [1.995, 6.532, 21.673], [7.244, 6.858, 23.485], [9.006, 7.507, 17.44], [7.243, 5.417, 21.959], [1.994, 4.004, 21.478], [2.441, 2.676, 17.439], [5.496, 4.001, 21.476], [3.743, 10.667, 21.964], [5.367, 7.557, 17.95], [8.993, 9.252, 21.479], [7.021, 6.377, 17.897], [0.245, 6.858, 23.487], [5.492, 1.28, 21.675], [7.244, 1.609, 23.485], [2.273, 7.974, 17.657], [0.231, 6.294, 17.899], [0.234, 5.092, 19.827], [8.992, 2.755, 23.06], [3.745, 4.05, 23.435], [3.737, 10.452, 19.81], [1.996, 8.003, 23.065], [1.994, 1.282, 21.674], [0.243, 1.61, 23.488], [3.745, 6.856, 23.486], [6.864, 1.082, 15.935], [9.271, 4.862, 17.718], [3.758, 2.628, 19.639], [0.244, 10.668, 21.963], [3.744, 5.417, 21.959], [0.577, 1.641, 17.229], [0.423, 2.603, 19.143], [5.569, 3.76, 19.399], [3.7, 6.505, 18.339], [7.224, 5.171, 19.628], [0.161, 10.298, 19.82], [7.364, 2.625, 19.54], [5.494, 8.004, 23.061], [1.994, 2.754, 23.063], [0.243, 9.3, 23.438], [5.494, 8.978, 19.41], [0.351, 2.816, 15.623], [4.441, 1.412, 15.78], [8.994, 1.279, 21.673], [1.935, 9.233, 19.321], [5.492, 9.252, 21.476], [7.204, 1.106, 18.097], [7.252, 10.421, 19.804], [5.494, 6.529, 21.67], [8.527, 9.932, 17.582], [7.241, 9.3, 23.435], [9.108, 9.11, 15.083], [7.244, 4.051, 23.437], [5.562, 2.382, 17.891], [0.241, 4.051, 23.434], [0.243, 5.419, 21.96], [8.994, 8.004, 23.064], [8.994, 6.531, 21.673], [5.232, 5.048, 17.842], [9.149, 3.645, 19.329], [9.874, 10.247, 14.797], [5.988, 3.134, 15.141], [1.25, 1.667, 13.717], [4.767, 5.26, 13.744], [7.258, 5.476, 16.128], [3.917, 4.094, 15.862], [8.934, 4.94, 13.78], [3.656, 7.956, 19.748], [7.489, 9.812, 12.366], [2.025, 10.695, 17.869], [9.688, 0.34, 13.587], [2.728, 8.761, 15.106], [6.74, 6.519, 14.126], [4.926, 9.528, 15.367], [6.027, 8.613, 13.671], [5.77, 1.875, 15.602], [8.992, 2.123, 17.624], [6.952, 8.158, 16.152], [0.288, 0.213, 15.702], [8.456, 3.554, 15.684]]}, "run_times": ["melt and quench of 2 cells with the learned potential PET-MAD, 64 runs (164 atoms): 2,073 to 5,187 s each on 4 vCPUs (AMD EPYC, Intel Xeon).", "r²SCAN relaxation, 127 runs (164 atoms): 141 to 1,256 s each on 16 vCPUs (AMD EPYC, Intel Xeon).", "HSE06 single point, 4 runs (164 atoms): 614 to 1,033 s each on 16 vCPUs (Intel Xeon)."]}